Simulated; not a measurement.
{"formula": "C12H8Cu3N14O6", "space_group": "P-1", "property": "relaxed structure and formation energy", "method": {"name": "r²SCAN+rVV10", "program": "dft", "known_error": "On molecular and organic crystals with hydrogen in our tests, none with a Hubbard U, it put 14 formation energies 0.1 eV per atom below their measured enthalpies, and made volumes 5% too small, on average. Its competing phases and elements may have used any of our builds. Put on one zero, their energies agreed within 0.13 meV per atom in nine of ten, but about one magnetic run in fifty ended in another state."}, "notes": ["The hull is built from a list of measured and predicted phases of these elements, in the same method. Most of those were relaxed by a learned potential and then loosely by DFT, which in a few left the potential's cell as it was.", "In our tests the cohesive energies of 22 transition metals missed by 0.4 eV per atom on average, and a compound carries its elements' errors in proportion.", "An organic compound can lie far above the hull and still keep, since its bonds change only over high barriers.", "The groups are judged by their atoms' distances, and leave out bonds to metals.", "A label such as Cu1 counts that element's sites, in the structure's order.", "The formation energy is relative to fcc Cu, graphite, O₂ molecules, N₂ molecules and H₂ molecules.", "Our list of phases has no other structure of this formula, so none was compared.", "r²SCAN makes azides too stable beside N₂. In our tests without dispersion, 11 metal azides all came out below their measured formation enthalpies (Gray and Waddington, 1956, Proc. R. Soc. Lond. A 235, 106), by 0.5 to 1.1 eV for each N₃ group. So an azide can seem stable though the real one would release energy by giving off N₂.", "r²SCAN binds monovalent Cu in oxides too weakly against divalent Cu and the metal, by about 0.1 eV for each Cu atom in our test against measurement. So it makes Cu₂O unstable against CuO and Cu, though the real one is stable.", "Without a U, the gap in r²SCAN+rVV10 of a compound with moments on an open d shell can be several times too narrow.", "r²SCAN+rVV10 can choose the wrong magnetic order, or give one to a crystal that really has none."], "caution": "Some of these results are doubtful; see the notes after them.", "structure": {"cell": {"a": 5.18, "b": 10.263, "c": 10.386, "alpha": 115.98, "beta": 102.43, "gamma": 93.64}, "sites": [["Cu", "1a", 0, 0, 0], ["Cu", "2i", 0.4866, 0.8026, 0.9033], ["C", "2i", 0.0583, 0.344, 0.2589], ["C", "2i", 0.031, 0.2593, 0.5378], ["C", "2i", 0.0478, 0.5143, 0.7053], ["C", "2i", 0.0816, 0.6142, 0.4228], ["C", "2i", 0.2709, 0.2623, 0.6307], ["C", "2i", 0.3916, 0.3898, 0.7593], ["O", "2i", 0.1129, 0.7763, 0.7987], ["O", "2i", 0.3045, 0.3519, 0.2933], ["O", "2i", 0.4058, 0.6287, 0.922], ["N", "2i", 0.035, 0.6868, 0.1095], ["N", "2i", 0.0611, 0.2272, 0.9161], ["N", "2i", 0.1684, 0.1349, 0.9392], ["N", "2i", 0.2812, 0.5121, 0.7939], ["N", "2i", 0.371, 0.0249, 0.1181], ["N", "2i", 0.4079, 0.028, 0.2387], ["N", "2i", 0.4441, 0.0258, 0.3501], ["H", "2i", 0.0655, 0.8396, 0.5642], ["H", "2i", 0.2691, 0.6107, 0.491], ["H", "2i", 0.3668, 0.1667, 0.6047], ["H", "2i", 0.4259, 0.5984, 0.1598]], "relaxed_in": "r²SCAN+rVV10", "before_relaxation": {"source": "a measured one from the Crystallography Open Database", "space_group": "P-1", "cell": {"a": 5.268, "b": 10.446, "c": 10.739, "alpha": 116.41, "beta": 103.82, "gamma": 92.64}, "sites": [["Cu", "1a", 0, 0, 0], ["Cu", "2i", 0.487, 0.8032, 0.9073], ["C", "2i", 0.0508, 0.3435, 0.2565], ["C", "2i", 0.0581, 0.2686, 0.5441], ["C", "2i", 0.0593, 0.5169, 0.7081], ["C", "2i", 0.0607, 0.6095, 0.4194], ["C", "2i", 0.2909, 0.2724, 0.6379], ["C", "2i", 0.4041, 0.397, 0.7664], ["O", "2i", 0.1166, 0.7755, 0.7994], ["O", "2i", 0.2942, 0.3532, 0.288], ["O", "2i", 0.4075, 0.633, 0.9269], ["N", "2i", 0.0435, 0.7035, 0.126], ["N", "2i", 0.0536, 0.2182, 0.9083], ["N", "2i", 0.1624, 0.134, 0.9434], ["N", "2i", 0.2888, 0.5156, 0.7982], ["N", "2i", 0.3741, 0.0292, 0.1177], ["N", "2i", 0.4241, 0.034, 0.2366], ["N", "2i", 0.4729, 0.035, 0.3456], ["H", "2i", 0.0189, 0.8152, 0.5432], ["H", "2i", 0.2215, 0.6123, 0.4807], ["H", "2i", 0.3718, 0.1908, 0.6145], ["H", "2i", 0.4404, 0.6006, 0.169]]}}, "values": {"formation_energy_eV_per_atom": 0.006, "energy_above_hull_meV_per_atom": 440, "cohesive_energy_eV_per_atom": 4.83, "band_gap_eV": 1.14, "gap_is_direct": false, "least_direct_gap_eV": 1.46, "density_g_per_cm3": 2.21, "volume_Å3_per_atom": 11.09, "magnetic_order": "ferromagnetic", "kind_of_order_is_decided_in_this_method": false, "net_moment_μB_per_formula_unit": 3.0, "covalent_groups_of_non_metals_per_formula_unit": {"C6H4NO3": 2, "N3": 4}, "dimensions_of_bonding": 1, "is_polar": false, "nearest_neighbours_Å": {"C–H": 1.08, "N–N": 1.14, "C–O": 1.24, "O–N": 1.33, "C–N": 1.35, "Cu–O": 1.91, "Cu–N": 1.98}, "neighbours": {"Cu1": "4 N at 1.98 Å and 2 O at 2.54 Å", "Cu2": "3 O (1 at 1.91, 1 at 1.94 and 1 at 2.49 Å) and 3 N (1 at 1.99, 1 at 2.00 and 1 at 2.61 Å) [2 more N at 2.72 to 2.79 Å]", "C1": "2 O at 1.24 and 1.29 Å (124° apart) and 1 C at 1.51 Å", "C2, C4 and C5": "1 H at 1.08 Å and 2 C at 1.38 to 1.39 Å (C–C–C 119 to 120°)", "C3": "1 N at 1.36 Å and 2 C at 1.39 and 1.51 Å", "C6": "1 H at 1.08 Å, 1 N at 1.35 Å and 1 C at 1.38 Å (N–C–C 120°)", "O1": "1 C at 1.29 Å and 2 Cu at 1.94 and 2.54 Å", "O2": "1 C at 1.24 Å and 1 Cu at 2.49 Å (C–O–Cu 118°)", "O3": "1 N at 1.33 Å and 1 Cu at 1.91 Å (N–O–Cu 114°)", "N1 and N7": "1 N at 1.14 Å", "N2 and N6": "2 N at 1.14 to 1.21 Å (177° apart)", "N3": "1 N at 1.21 Å and 2 Cu at 1.98 and 1.99 Å", "N4": "1 O at 1.33 Å and 2 C at 1.35 and 1.36 Å", "N5": "1 N at 1.21 Å and 3 Cu (1 at 1.98, 1 at 2.00 and 1 at 2.61 Å)", "H1, H2, H3 and H4": "1 C at 1.08 Å"}, "shortest_distances_of_other_pairs_Å": {"Cu–C": 2.87, "Cu–Cu": 2.93}, "lowest_mixture_of_other_formulas": [{"formula": "C3H3O3N3", "space_group": "C2/c", "share_of_atoms": 0.279, "formation_energy_eV_per_atom": -0.711, "structure_is_from": "the Materials Project"}, {"formula": "N2", "space_group": "P4_2/mnm", "share_of_atoms": 0.233, "formation_energy_eV_per_atom": -0.047, "structure_is_from": "the Materials Project"}, {"formula": "NH4HCO3", "space_group": "Pccn", "share_of_atoms": 0.233, "formation_energy_eV_per_atom": -0.965, "structure_is_from": "the Materials Project"}, {"formula": "C", "share_of_atoms": 0.186}, {"formula": "Cu", "share_of_atoms": 0.07}], "energy_above_that_mixture_meV_per_atom": 440}, "measured": ["Measured at an unlisted temperature: a = 5.268 Å, b = 10.446 Å, c = 10.739 Å, α = 116.41°, β = 103.82° and γ = 92.64° (Gao et al., CrystEngComm, 2011; COD 7206597). The relaxed volume is 5.8% smaller. In the measured cell, the relaxed fractional coordinates put every atom but H within 0.21 Å of its measured place, and every H within 0.31 Å. A measured place of H is often rough, above all where it was found with X-rays, which hardly see H and put it too near the atom that it is bonded to.", "Measured: volume 11.77 Å³/atom (293 K, diffraction)."], "notes_on_the_results": {"notes": ["DFT reaches this structure both by itself and after a learned potential has taken the relaxation's first steps. No distortion of lower symmetry was looked for, except any that an order of spins or orbitals brings, so the crystal may be unstable against one.", "Another state ties with parallel spins, which are shown by convention.", "Its volume ends 6% smaller than in the measured structure from which it began. The calculation leaves out thermal and zero-point expansion.", "Through its 2 O, Cu1 shares corners with 2 Cu (Cu–O–Cu 97°). Through its 3 O, Cu2 shares a corner with 1 Cu (Cu–O–Cu 97°). That count leaves out C and N.", "The strongest bonds, judged by their lengths, form chains, and the shortest contact between those is N–H at 2.32 Å. Between atoms other than H it is C–N at 3.06 Å.", "The magnetic order is undecided, since the lowest states are too close to rank with confidence.", "The gap depends on the order: in r²SCAN+rVV10 and on the same k-points, another state, with opposed spins and no net moment, has a gap that is 0.06 eV wider.", "The band gap runs from the top of the valence bands at the zone-boundary point k = (0.5, 0, −0.5) in the majority spin to the bottom of the conduction bands at the zone-boundary point k = (0, 0.5, −0.5) in the other. The least direct gap within one spin lies at the zone-boundary point k = (0, 0.5, −0.5). Here k is in the reciprocal axes of the conventional cell."]}, "run_times": {"relaxation_and_ground_state": ["The learned potential PET-MAD, first guess at the structure, which DFT may not use (43 atoms): 28 s on 4 vCPUs (Intel Xeon).", "r²SCAN+rVV10 single point, 24 runs: from 10 s (43 atoms, 24 k-points, spin-polarised) to 53 s (86 atoms, 12 k-points, spin-polarised, light settings) on 16 vCPUs, summing to 8.7 min.", "r²SCAN+rVV10 relaxation, 5 runs (spin-polarised): from 49 s (43 atoms, 16 k-points, 11 steps) to 2.0 min (43 atoms, 24 k-points, 13 steps) on 16 vCPUs, summing to 6.3 min.", "r²SCAN+rVV10 single point with band energies, 3 runs (43 atoms, 96 k-points, spin-polarised): from 46 s (bands at 29 k-points) to 2.3 min (bands at 80 k-points) on 16 vCPUs (Intel Xeon), summing to 4.7 min.", "Together these used 5.3 vCPU-hours."]}}